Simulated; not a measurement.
{"formula": "Ca5La", "space_group": "P-62m", "property": "plasma frequency and Fermi velocity", "method": {"name": "r²SCAN", "program": "The DFT code and BoltzTraP2 26.3.1", "known_error": "In our tests on 28 metals, its plasma frequencies missed the measured ones by 13% in the median and were mostly too high, most of all in the magnets Fe and FeSn, at 1.7 and 2.6 times the measured."}, "notes": ["BoltzTraP2 interpolated the bands from 240 irreducible k-points. The sums over the Fermi surface are at 300 K, without spin–orbit coupling. The plasma frequency is Drude's, unscreened. All electrons are taken to have one mean free path λ, which isn't calculated. Correlations that make electrons heavier are left out.", "These are the figures of the magnetic order that is given, and can change much with that order."], "caution": "The crystal's structure or ground state is in some doubt; see the notes after the results.", "structure": {"cell": {"a": 6.783, "c": 6.401}, "sites": [["Ca", "2c", "1/3", "2/3", 0], ["Ca", "3g", 0.3259, 0, 0.5], ["La", "1a", 0, 0, 0]], "relaxed_in": "r²SCAN", "starting_structure": "a calculated one from the Alexandria database"}, "values": {"plasma_frequency_eV": 1.44, "rms_fermi_velocity_1e5_m_per_s": 2.2, "resistivity_times_mean_free_path_1e-16_ohm_m2": 57.2, "lowest_plasma_frequency_eV": 1.19, "highest_plasma_frequency_eV": 1.84, "resistivity_times_mean_free_path_along_best_axis_1e-16_ohm_m2": 37.9, "resistivity_times_mean_free_path_along_worst_axis_1e-16_ohm_m2": 76.8}, "ground_state": {"method": "r²SCAN", "program": "dft", "energy_above_hull_meV_per_atom": 33, "magnetic_order": "antiferromagnetic"}, "notes_on_the_results": {"notes": ["The plasma frequency is 1.19 eV in the ab plane and 1.84 along c, with a root mean square of 1.44. On their own k-mesh, these sums have 0.70 states per eV and atom at the Fermi level.", "The resistivity times λ is 76.8 × 10⁻¹⁶ Ω m² in the ab plane and 37.9 along c, with a harmonic mean of 57.2.", "The remaining notes are on the crystal's structure and ground state.", "Another structure of this formula, one from Alexandria in space group P-6m2, lies 28 meV per atom below the crystal.", "Only some starts reach its moments, and DFT often gives such a metal moments that the real one lacks, so this one's may not be real."]}, "run_times": {"this_property": ["r²SCAN single point with band energies, 7 runs (12 atoms, 256 k-points, spin-polarised): from 62 s (bands at 120 k-points) to 3.1 min (bands at 320 k-points) on 16 vCPUs, summing to 12 min.", "BoltzTraP2, band interpolation and Boltzmann transport, 4 runs (12 atoms, 24 bands): from 4 s (42 irreducible k-points) to 5 s (24 irreducible k-points) on 4 vCPUs (AMD EPYC), summing to 17 s.", "Together these used 3.3 vCPU-hours."]}}